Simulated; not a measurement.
{"material": "amorphous Ga₀.₇La₀.₃O₁.₂₉N₀.₁₄ on GaN", "family": "amorphous insulators on GaN and silicon carbide", "design": {"channel": "GaN", "host": "Ga", "guest": "La", "share": 0.3, "nitrogen": 0.1}, "what": "one periodic stack of amorphous Ga₀.₇La₀.₃O₁.₂₉N₀.₁₄ and GaN(0001), with two interfaces", "formula": "Ga155La15H18N128O72", "method": "Quenched from the melt with the learned potential PET-MAD, and partly relaxed in r²SCAN with the channel's inner planes held. The barriers use this stack's line-up, HSE06 edges for the channel, and dielectric-dependent PBE0 edges for the vibrating glass. The channel is two mirrored halves, whose backs are capped with hydrogen and face each other across a gap.", "check_against_measurements": {"summary": "Barriers for holes were compared with 18 photoemission values from three groups, mostly of simple oxides on GaN. A change of insulator within one group's values was 0.63 eV off, against 1.03 eV for predicting no change, but among the metal oxides alone it was hardly better than predicting no change. Barriers for electrons failed the same check (1.6 eV off, no better than no change), and oxynitrides, the interface's own dipole and the other properties are unchecked.", "properties": {"barrier for holes": {"bar": "missed, with an error in a change of 0.63 eV, where 0.5 was allowed and predicting no change gives 1.03", "least_change_taken_as_resolved": "0.65 eV"}}, "failed": {"barrier for electrons": "an error in a change of 1.63 eV, against a bar of 0.50 and 1.60 for predicting no change"}}, "known_limit": "Against 12 measured cases on GaN and SiC, ten of this method's conduction edges were within about 0.8 eV, as often high as low. MgO's was about 3 eV too low, and that of an oxide of Al and Ti 1.5 eV too high. So a change in the barrier for electrons between insulators was no better than predicting none.", "caveats": ["By our own rule, a cell is partly crystallised if its cations' strongest Bragg peak is over half a perfect crystal's. Glassy ones have 0.15 to 0.4 of it, and some lie between.", "The hybrid's gaps of these glasses can miss those of real films by about 2 eV either way. Silica's is 9.9 eV against a measured 8.9 (Afanas'ev and Stesmans, 2000), and MgO's barriers on GaN are 2.3 eV for holes and 0.1 for electrons, against a measured 1.2 and 2.8 (Supardan and colleagues, 2019)."], "against_photoemission": "This very pair wasn't compared. In the check's Ga₂O₃ on GaN, the insulator's conduction edge over the channel's valence edge is 0.38 eV below one group's measured value, and the barrier for holes is within 0.1 eV of one group's measured value. Nitrogen moves the valence edge, and this design may miss by another amount.", "quench_ps": 13.8, "partly_crystallised": false, "strongest_bragg_peak_of_the_cations": 0.163, "barriers_ev": {"electrons": 0.93, "holes": 0.572}, "r2scan_gap_at_one_k_point_ev": 2.269, "largest_force_left_ev_angstrom": 0.113, "structure_from_learned_potential": {"lattice_angstrom": [[9.567, 5.524, 0.0], [-9.567, 5.524, 0.0], [0.0, 0.0, 48.293]], "sites_fractional": [["Ga", 0.0012, 0.5009, 0.5816], ["Ga", 0.169, 0.8308, 0.5807], ["Ga", 0.0094, 0.0031, 0.5816], ["Ga", 0.1663, 0.3348, 0.5756], ["Ga", 0.3374, 0.6639, 0.5811], ["Ga", 0.3395, 0.163, 0.5798], ["Ga", 0.4969, 0.4939, 0.583], ["Ga", 0.6695, 0.8333, 0.5831], ["Ga", 0.5032, 0.9991, 0.5815], ["Ga", 0.6707, 0.3353, 0.5783], ["Ga", 0.8355, 0.6696, 0.5819], ["Ga", 0.8346, 0.1654, 0.5802], ["N", 0.1698, 0.6642, 0.5677], ["N", 0.3369, 0.9961, 0.5676], ["N", 0.1735, 0.1659, 0.5673], ["N", 0.3375, 0.5009, 0.5666], ["N", 0.504, 0.8338, 0.5688], ["N", 0.5015, 0.3323, 0.5672], ["N", 0.6651, 0.6644, 0.5692], ["N", 0.8386, 0.9996, 0.5685], ["N", 0.6677, 0.1647, 0.5673], ["N", 0.8371, 0.5048, 0.5679], ["N", 0.0031, 0.8335, 0.5679], ["N", 0.995, 0.3333, 0.5662], ["Ga", 0.1671, 0.666, 0.5274], ["Ga", 0.3339, 0.9991, 0.5271], ["Ga", 0.1672, 0.1652, 0.5267], ["Ga", 0.3353, 0.5014, 0.5267], ["Ga", 0.5008, 0.8335, 0.5278], ["Ga", 0.4997, 0.3338, 0.527], ["Ga", 0.6662, 0.6663, 0.5282], ["Ga", 0.834, 0.9995, 0.5277], ["Ga", 0.6666, 0.1659, 0.5269], ["Ga", 0.8346, 0.5016, 0.5272], ["Ga", 0.0002, 0.8331, 0.5275], ["Ga", 0.9981, 0.3336, 0.5264], ["N", 0.0, 0.5, 0.514], ["N", 0.1667, 0.8333, 0.514], ["N", 0.0, 0.0, 0.514], ["N", 0.1667, 0.3333, 0.514], ["N", 0.3333, 0.6667, 0.514], ["N", 0.3333, 0.1667, 0.514], ["N", 0.5, 0.5, 0.514], ["N", 0.6667, 0.8333, 0.514], ["N", 0.5, 0.0, 0.514], ["N", 0.6667, 0.3333, 0.514], ["N", 0.8333, 0.6667, 0.514], ["N", 0.8333, 0.1667, 0.514], ["Ga", 0.0, 0.5, 0.4734], ["Ga", 0.1667, 0.8333, 0.4734], ["Ga", 0.0, 0.0, 0.4734], ["Ga", 0.1667, 0.3333, 0.4734], ["Ga", 0.3333, 0.6667, 0.4734], ["Ga", 0.3333, 0.1667, 0.4734], ["Ga", 0.5, 0.5, 0.4734], ["Ga", 0.6667, 0.8333, 0.4734], ["Ga", 0.5, 0.0, 0.4734], ["Ga", 0.6667, 0.3333, 0.4734], ["Ga", 0.8333, 0.6667, 0.4734], ["Ga", 0.8333, 0.1667, 0.4734], ["N", 0.1667, 0.6667, 0.4602], ["N", 0.3333, 1.0, 0.4602], ["N", 0.1667, 0.1667, 0.4602], ["N", 0.3333, 0.5, 0.4602], ["N", 0.5, 0.8333, 0.4602], ["N", 0.5, 0.3333, 0.4602], ["N", 0.6667, 0.6667, 0.4602], ["N", 0.8333, 1.0, 0.4602], ["N", 0.6667, 0.1667, 0.4602], ["N", 0.8333, 0.5, 0.4602], ["N", 0.0, 0.8333, 0.4602], ["N", 1.0, 0.3333, 0.4602], ["Ga", 0.1667, 0.6667, 0.4197], ["Ga", 0.3333, 1.0, 0.4197], ["Ga", 0.1667, 0.1667, 0.4197], ["Ga", 0.3333, 0.5, 0.4197], ["Ga", 0.5, 0.8333, 0.4197], ["Ga", 0.5, 0.3333, 0.4197], ["Ga", 0.6667, 0.6667, 0.4197], ["Ga", 0.8333, 1.0, 0.4197], ["Ga", 0.6667, 0.1667, 0.4197], ["Ga", 0.8333, 0.5, 0.4197], ["Ga", 0.0, 0.8333, 0.4197], ["Ga", 1.0, 0.3333, 0.4197], ["N", 0.0, 0.5, 0.4064], ["N", 0.1667, 0.8333, 0.4064], ["N", 0.0, 0.0, 0.4064], ["N", 0.1667, 0.3333, 0.4064], ["N", 0.3333, 0.6667, 0.4064], ["N", 0.3333, 0.1667, 0.4064], ["N", 0.5, 0.5, 0.4064], ["N", 0.6667, 0.8333, 0.4064], ["N", 0.5, 0.0, 0.4064], ["N", 0.6667, 0.3333, 0.4064], ["N", 0.8333, 0.6667, 0.4064], ["N", 0.8333, 0.1667, 0.4064], ["Ga", 0.0, 0.5, 0.3659], ["Ga", 0.1667, 0.8333, 0.3659], ["Ga", 0.0, 0.0, 0.3659], ["Ga", 0.1667, 0.3333, 0.3659], ["Ga", 0.3333, 0.6667, 0.3659], ["Ga", 0.3333, 0.1667, 0.3659], ["Ga", 0.5, 0.5, 0.3659], ["Ga", 0.6667, 0.8333, 0.3659], ["Ga", 0.5, 0.0, 0.3659], ["Ga", 0.6667, 0.3333, 0.3659], ["Ga", 0.8333, 0.6667, 0.3659], ["Ga", 0.8333, 0.1667, 0.3659], ["N", 0.1667, 0.6667, 0.3526], ["N", 0.3333, 1.0, 0.3526], ["N", 0.1667, 0.1667, 0.3526], ["N", 0.3333, 0.5, 0.3526], ["N", 0.5, 0.8333, 0.3526], ["N", 0.5, 0.3333, 0.3526], ["N", 0.6667, 0.6667, 0.3526], ["N", 0.8333, 1.0, 0.3526], ["N", 0.6667, 0.1667, 0.3526], ["N", 0.8333, 0.5, 0.3526], ["N", 0.0, 0.8333, 0.3526], ["N", 1.0, 0.3333, 0.3526], ["H", 0.3333, 1.0, 0.3315], ["H", 0.1667, 0.1667, 0.3315], ["H", 0.3333, 0.5, 0.3315], ["H", 0.5, 0.8333, 0.3315], ["H", 0.6667, 0.6667, 0.3315], ["H", 0.6667, 0.1667, 0.3315], ["H", 0.8333, 0.5, 0.3315], ["H", 0.0, 0.8333, 0.3315], ["H", 1.0, 0.3333, 0.3315], ["Ga", 0.0036, 0.5001, 0.0003], ["Ga", 0.1678, 0.8378, 0.0], ["Ga", 1.0, 0.9974, 0.0018], ["Ga", 0.1629, 0.3327, 0.9967], ["Ga", 0.3309, 0.6662, 0.0061], ["Ga", 0.3388, 0.1743, 0.0003], ["Ga", 0.4986, 0.501, 0.9996], ["Ga", 0.6674, 0.8323, 0.9981], ["Ga", 0.5024, 0.0036, 0.9983], ["Ga", 0.6711, 0.3338, 0.0011], ["Ga", 0.8319, 0.6654, 0.0018], ["Ga", 0.8322, 0.164, 0.0035], ["N", 0.1678, 0.6731, 0.014], ["N", 0.3356, 0.0035, 0.0125], ["N", 0.1682, 0.1692, 0.0123], ["N", 0.3266, 0.4969, 0.013], ["N", 0.4997, 0.8348, 0.0125], ["N", 0.5054, 0.3375, 0.0136], ["N", 0.665, 0.6665, 0.0132], ["N", 0.8322, 0.9956, 0.0142], ["N", 0.665, 0.1649, 0.0142], ["N", 0.8378, 0.5011, 0.0138], ["N", 0.0005, 0.8319, 0.0139], ["N", 0.0008, 0.3318, 0.0137], ["Ga", 0.1656, 0.6677, 0.0546], ["Ga", 0.3341, 0.0006, 0.0533], ["Ga", 0.1672, 0.1677, 0.0533], ["Ga", 0.332, 0.4976, 0.0541], ["Ga", 0.5019, 0.8354, 0.0538], ["Ga", 0.5009, 0.3339, 0.0539], ["Ga", 0.6661, 0.6669, 0.0536], ["Ga", 0.8329, 0.9986, 0.0542], ["Ga", 0.6659, 0.1663, 0.0543], ["Ga", 0.834, 0.4999, 0.0541], ["Ga", 0.0003, 0.8332, 0.0542], ["Ga", 0.0012, 0.3334, 0.0538], ["N", 0.0, 0.5, 0.067], ["N", 0.1667, 0.8333, 0.067], ["N", 0.0, 0.0, 0.067], ["N", 0.1667, 0.3333, 0.067], ["N", 0.3333, 0.6667, 0.067], ["N", 0.3333, 0.1667, 0.067], ["N", 0.5, 0.5, 0.067], ["N", 0.6667, 0.8333, 0.067], ["N", 0.5, 0.0, 0.067], ["N", 0.6667, 0.3333, 0.067], ["N", 0.8333, 0.6667, 0.067], ["N", 0.8333, 0.1667, 0.067], ["Ga", 0.0, 0.5, 0.1076], ["Ga", 0.1667, 0.8333, 0.1076], ["Ga", 0.0, 0.0, 0.1076], ["Ga", 0.1667, 0.3333, 0.1076], ["Ga", 0.3333, 0.6667, 0.1076], ["Ga", 0.3333, 0.1667, 0.1076], ["Ga", 0.5, 0.5, 0.1076], ["Ga", 0.6667, 0.8333, 0.1076], ["Ga", 0.5, 0.0, 0.1076], ["Ga", 0.6667, 0.3333, 0.1076], ["Ga", 0.8333, 0.6667, 0.1076], ["Ga", 0.8333, 0.1667, 0.1076], ["N", 0.1667, 0.6667, 0.1208], ["N", 0.3333, 1.0, 0.1208], ["N", 0.1667, 0.1667, 0.1208], ["N", 0.3333, 0.5, 0.1208], ["N", 0.5, 0.8333, 0.1208], ["N", 0.5, 0.3333, 0.1208], ["N", 0.6667, 0.6667, 0.1208], ["N", 0.8333, 1.0, 0.1208], ["N", 0.6667, 0.1667, 0.1208], ["N", 0.8333, 0.5, 0.1208], ["N", 0.0, 0.8333, 0.1208], ["N", 1.0, 0.3333, 0.1208], ["Ga", 0.1667, 0.6667, 0.1613], ["Ga", 0.3333, 1.0, 0.1613], ["Ga", 0.1667, 0.1667, 0.1613], ["Ga", 0.3333, 0.5, 0.1613], ["Ga", 0.5, 0.8333, 0.1613], ["Ga", 0.5, 0.3333, 0.1613], ["Ga", 0.6667, 0.6667, 0.1613], ["Ga", 0.8333, 1.0, 0.1613], ["Ga", 0.6667, 0.1667, 0.1613], ["Ga", 0.8333, 0.5, 0.1613], ["Ga", 0.0, 0.8333, 0.1613], ["Ga", 1.0, 0.3333, 0.1613], ["N", 0.0, 0.5, 0.1746], ["N", 0.1667, 0.8333, 0.1746], ["N", 0.0, 0.0, 0.1746], ["N", 0.1667, 0.3333, 0.1746], ["N", 0.3333, 0.6667, 0.1746], ["N", 0.3333, 0.1667, 0.1746], ["N", 0.5, 0.5, 0.1746], ["N", 0.6667, 0.8333, 0.1746], ["N", 0.5, 0.0, 0.1746], ["N", 0.6667, 0.3333, 0.1746], ["N", 0.8333, 0.6667, 0.1746], ["N", 0.8333, 0.1667, 0.1746], ["Ga", 0.0, 0.5, 0.2151], ["Ga", 0.1667, 0.8333, 0.2151], ["Ga", 0.0, 0.0, 0.2151], ["Ga", 0.1667, 0.3333, 0.2151], ["Ga", 0.3333, 0.6667, 0.2151], ["Ga", 0.3333, 0.1667, 0.2151], ["Ga", 0.5, 0.5, 0.2151], ["Ga", 0.6667, 0.8333, 0.2151], ["Ga", 0.5, 0.0, 0.2151], ["Ga", 0.6667, 0.3333, 0.2151], ["Ga", 0.8333, 0.6667, 0.2151], ["Ga", 0.8333, 0.1667, 0.2151], ["N", 0.1667, 0.6667, 0.2284], ["N", 0.3333, 1.0, 0.2284], ["N", 0.1667, 0.1667, 0.2284], ["N", 0.3333, 0.5, 0.2284], ["N", 0.5, 0.8333, 0.2284], ["N", 0.5, 0.3333, 0.2284], ["N", 0.6667, 0.6667, 0.2284], ["N", 0.8333, 1.0, 0.2284], ["N", 0.6667, 0.1667, 0.2284], ["N", 0.8333, 0.5, 0.2284], ["N", 0.0, 0.8333, 0.2284], ["N", 1.0, 0.3333, 0.2284], ["H", 0.3333, 1.0, 0.2495], ["H", 0.1667, 0.1667, 0.2495], ["H", 0.3333, 0.5, 0.2495], ["H", 0.5, 0.8333, 0.2495], ["H", 0.6667, 0.6667, 0.2495], ["H", 0.6667, 0.1667, 0.2495], ["H", 0.8333, 0.5, 0.2495], ["H", 0.0, 0.8333, 0.2495], ["H", 1.0, 0.3333, 0.2495], ["Ga", 0.0961, 0.1575, 0.8393], ["O", 0.1787, 0.8161, 0.6185], ["Ga", 0.2874, 0.639, 0.893], ["O", 0.6547, 0.8261, 0.9608], ["Ga", 0.0051, 0.6514, 0.8045], ["O", 0.1676, 0.8701, 0.961], ["O", 0.9411, 0.5895, 0.9217], ["N", 0.0057, 0.5006, 0.6219], ["O", 0.1088, 0.0598, 0.8693], ["O", 0.4442, 0.0101, 0.7006], ["O", 0.4837, 0.863, 0.7403], ["Ga", 0.2123, 0.2889, 0.7812], ["O", 0.9662, 0.6849, 0.6848], ["Ga", 0.9758, 0.3146, 0.693], ["O", 0.8205, 0.5715, 0.8147], ["O", 0.1336, 0.3168, 0.6122], ["O", 0.2107, 0.108, 0.6808], ["La", 0.8522, 0.2674, 0.8733], ["Ga", 0.0078, 0.4725, 0.9323], ["O", 0.0775, 0.5195, 0.9661], ["O", 0.2037, 0.7446, 0.8864], ["Ga", 0.0221, 0.719, 0.7509], ["N", 0.8619, 0.3034, 0.8184], ["O", 0.6141, 0.4365, 0.9217], ["Ga", 0.2756, 0.1536, 0.8889], ["O", 0.0309, 0.5773, 0.7711], ["Ga", 0.851, 0.8557, 0.6325], ["O", 0.421, 0.2153, 0.8632], ["O", 0.3698, 0.0454, 0.7678], ["O", 0.1447, 0.4715, 0.9084], ["O", 0.0799, 0.324, 0.6637], ["O", 0.8465, 0.6581, 0.7372], ["O", 0.5068, 0.4523, 0.8251], ["N", 0.229, 0.1723, 0.8101], ["O", 0.8444, 0.314, 0.921], ["O", 0.6689, 0.3357, 0.6164], ["O", 0.5322, 0.027, 0.6217], ["O", 0.8391, 0.6872, 0.621], ["O", 0.6789, 0.5718, 0.6809], ["Ga", 0.9989, 0.3313, 0.6309], ["O", 0.3689, 0.9177, 0.836], ["N", 0.6824, 0.8488, 0.623], ["O", 0.351, 0.1404, 0.6189], ["La", 0.9853, 0.6807, 0.8756], ["Ga", 0.3409, 0.0191, 0.9471], ["O", 0.1518, 0.1273, 0.7575], ["O", 0.8454, 0.6656, 0.9634], ["O", 0.9917, 0.1593, 0.9118], ["O", 0.6432, 0.0899, 0.8575], ["Ga", 0.5574, 0.8828, 0.9405], ["O", 0.9492, 0.154, 0.7107], ["O", 0.0685, 0.4719, 0.716], ["Ga", 0.5428, 0.0522, 0.824], ["O", 0.4965, 0.3361, 0.7243], ["O", 0.8973, 0.0487, 0.8376], ["O", 0.6403, 0.7063, 0.7799], ["O", 0.8802, 0.1218, 0.7753], ["Ga", 0.2054, 0.026, 0.7806], ["O", 0.4251, 0.7643, 0.9161], ["La", 0.2869, 0.6226, 0.758], ["La", 0.8112, 0.495, 0.6498], ["O", 0.7241, 0.3764, 0.7721], ["La", 0.5677, 0.6899, 0.8245], ["Ga", 0.5357, 0.3905, 0.689], ["Ga", 0.2939, 0.7256, 0.8316], ["Ga", 0.1039, 0.6414, 0.6992], ["O", 0.8919, 0.8819, 0.6708], ["O", 0.4572, 0.485, 0.9637], ["O", 0.5579, 0.2254, 0.8159], ["Ga", 0.4381, 0.3546, 0.9396], ["La", 0.4434, 0.9531, 0.8847], ["O", 0.3389, 0.6591, 0.6198], ["Ga", 0.7452, 0.3777, 0.8105], ["La", 0.8858, 0.3227, 0.7571], ["O", 0.3849, 0.6763, 0.8595], ["N", 0.3269, 0.3222, 0.9078], ["O", 0.6357, 0.9791, 0.8047], ["La", 0.1416, 0.9043, 0.66], ["O", 0.9801, 0.9757, 0.963], ["O", 0.3219, 0.0397, 0.9101], ["O", 0.2088, 0.7189, 0.6683], ["Ga", 0.4117, 0.2577, 0.8265], ["Ga", 0.1691, 0.3213, 0.9192], ["O", 0.3659, 0.186, 0.9619], ["O", 0.8014, 0.4464, 0.8701], ["Ga", 0.773, 0.501, 0.9415], ["Ga", 0.6461, 0.1599, 0.6932], ["Ga", 0.5223, 0.1848, 0.6326], ["O", 0.8325, 0.1699, 0.6201], ["O", 0.1012, 0.3249, 0.8476], ["Ga", 0.8285, 0.988, 0.6919], ["O", 0.0713, 0.8315, 0.7838], ["N", 0.5082, 0.0157, 0.9581], ["Ga", 0.4882, 0.8658, 0.6992], ["O", 0.6696, 0.0294, 0.9145], ["N", 0.0993, 0.6081, 0.8317], ["La", 0.244, 0.2517, 0.717], ["O", 0.1732, 0.7597, 0.729], ["O", 0.3725, 0.6918, 0.8005], ["N", 0.6703, 0.0028, 0.6775], ["O", 0.8217, 0.1398, 0.9655], ["Ga", 0.0618, 0.4228, 0.821], ["O", 0.4241, 0.6863, 0.6936], ["O", 0.9553, 0.8372, 0.9093], ["O", 0.3464, 0.4273, 0.7581], ["Ga", 0.9589, 0.119, 0.9489], ["Ga", 0.9899, 0.8234, 0.9453], ["La", 0.7078, 0.9125, 0.758], ["Ga", 0.7031, 0.1746, 0.943], ["Ga", 0.1815, 0.6584, 0.632], ["O", 0.8191, 0.3218, 0.6835], ["Ga", 0.6802, 0.0078, 0.6372], ["O", 0.5665, 0.2573, 0.669], ["O", 0.1233, 0.3926, 0.7862], ["La", 0.2528, 0.261, 0.6419], ["La", 0.6035, 0.4616, 0.8737], ["La", 0.8523, 0.9339, 0.8847], ["La", 0.4965, 0.6354, 0.653], ["Ga", 0.8228, 0.1173, 0.8113], ["O", 0.1262, 0.285, 0.9587], ["O", 0.7685, 0.8408, 0.7169], ["O", 0.3858, 0.4077, 0.6779], ["O", 0.4631, 0.465, 0.6203], ["Ga", 0.8258, 0.7184, 0.7016], ["O", 0.7196, 0.7132, 0.8649], ["O", 0.0255, 0.9945, 0.6203], ["O", 0.7116, 0.3387, 0.9635], ["Ga", 0.4703, 0.0309, 0.7404], ["O", 0.6644, 0.1515, 0.7325], ["La", 0.6125, 0.4958, 0.7616]]}, "structure_after_r2scan": {"lattice_angstrom": [[9.567, 5.524, 0.0], [-9.567, 5.524, 0.0], [0.0, 0.0, 48.293]], "sites_fractional": [["Ga", 0.9997, 0.5007, 0.5817], ["Ga", 0.1676, 0.831, 0.5812], ["Ga", 0.0076, 0.0028, 0.5817], ["Ga", 0.1649, 0.3351, 0.5758], ["Ga", 0.3355, 0.664, 0.5812], ["Ga", 0.338, 0.1628, 0.5798], ["Ga", 0.4953, 0.4934, 0.5829], ["Ga", 0.6676, 0.8328, 0.583], ["Ga", 0.5017, 0.9989, 0.5815], ["Ga", 0.6695, 0.335, 0.5784], ["Ga", 0.8341, 0.6694, 0.5819], ["Ga", 0.8332, 0.1648, 0.5804], ["N", 0.1683, 0.6646, 0.5677], ["N", 0.3355, 0.9957, 0.5676], ["N", 0.1721, 0.1662, 0.5674], ["N", 0.336, 0.5011, 0.5666], ["N", 0.5023, 0.8337, 0.5687], ["N", 0.5003, 0.3319, 0.5671], ["N", 0.6638, 0.664, 0.5691], ["N", 0.8373, 0.9995, 0.5684], ["N", 0.6667, 0.1645, 0.5673], ["N", 0.8358, 0.5047, 0.5678], ["N", 0.0021, 0.8336, 0.568], ["N", 0.9935, 0.333, 0.5662], ["Ga", 0.1669, 0.6661, 0.5276], ["Ga", 0.3338, 0.999, 0.5272], ["Ga", 0.1671, 0.1653, 0.5269], ["Ga", 0.3352, 0.5015, 0.5268], ["Ga", 0.5006, 0.8335, 0.5278], ["Ga", 0.4996, 0.3339, 0.5271], ["Ga", 0.6661, 0.6662, 0.5283], ["Ga", 0.8339, 0.9996, 0.5278], ["Ga", 0.6666, 0.1659, 0.527], ["Ga", 0.8345, 0.5017, 0.5274], ["Ga", 0.0001, 0.8331, 0.5276], ["Ga", 0.9978, 0.3335, 0.5265], ["N", 0.0, 0.5, 0.514], ["N", 0.1667, 0.8333, 0.514], ["N", 0.0, 0.0, 0.514], ["N", 0.1667, 0.3333, 0.514], ["N", 0.3333, 0.6667, 0.514], ["N", 0.3333, 0.1667, 0.514], ["N", 0.5, 0.5, 0.514], ["N", 0.6667, 0.8333, 0.514], ["N", 0.5, 0.0, 0.514], ["N", 0.6667, 0.3333, 0.514], ["N", 0.8333, 0.6667, 0.514], ["N", 0.8333, 0.1667, 0.514], ["Ga", 0.0, 0.5, 0.4734], ["Ga", 0.1667, 0.8333, 0.4734], ["Ga", 0.0, 0.0, 0.4734], ["Ga", 0.1667, 0.3333, 0.4734], ["Ga", 0.3333, 0.6667, 0.4734], ["Ga", 0.3333, 0.1667, 0.4734], ["Ga", 0.5, 0.5, 0.4734], ["Ga", 0.6667, 0.8333, 0.4734], ["Ga", 0.5, 0.0, 0.4734], ["Ga", 0.6667, 0.3333, 0.4734], ["Ga", 0.8333, 0.6667, 0.4734], ["Ga", 0.8333, 0.1667, 0.4734], ["N", 0.1667, 0.6667, 0.4602], ["N", 0.3333, 1.0, 0.4602], ["N", 0.1667, 0.1667, 0.4602], ["N", 0.3333, 0.5, 0.4602], ["N", 0.5, 0.8333, 0.4602], ["N", 0.5, 0.3333, 0.4602], ["N", 0.6667, 0.6667, 0.4602], ["N", 0.8333, 1.0, 0.4602], ["N", 0.6667, 0.1667, 0.4602], ["N", 0.8333, 0.5, 0.4602], ["N", 0.0, 0.8333, 0.4602], ["N", 1.0, 0.3333, 0.4602], ["Ga", 0.1667, 0.6667, 0.4197], ["Ga", 0.3333, 1.0, 0.4197], ["Ga", 0.1667, 0.1667, 0.4197], ["Ga", 0.3333, 0.5, 0.4197], ["Ga", 0.5, 0.8333, 0.4197], ["Ga", 0.5, 0.3333, 0.4197], ["Ga", 0.6667, 0.6667, 0.4197], ["Ga", 0.8333, 1.0, 0.4197], ["Ga", 0.6667, 0.1667, 0.4197], ["Ga", 0.8333, 0.5, 0.4197], ["Ga", 0.0, 0.8333, 0.4197], ["Ga", 1.0, 0.3333, 0.4197], ["N", 0.0, 0.5, 0.4064], ["N", 0.1667, 0.8333, 0.4064], ["N", 0.0, 0.0, 0.4064], ["N", 0.1667, 0.3333, 0.4064], ["N", 0.3333, 0.6667, 0.4064], ["N", 0.3333, 0.1667, 0.4064], ["N", 0.5, 0.5, 0.4064], ["N", 0.6667, 0.8333, 0.4064], ["N", 0.5, 0.0, 0.4064], ["N", 0.6667, 0.3333, 0.4064], ["N", 0.8333, 0.6667, 0.4064], ["N", 0.8333, 0.1667, 0.4064], ["Ga", 0.0, 0.5, 0.3659], ["Ga", 0.1667, 0.8333, 0.3659], ["Ga", 0.0, 0.0, 0.3659], ["Ga", 0.1667, 0.3333, 0.3659], ["Ga", 0.3333, 0.6667, 0.3659], ["Ga", 0.3333, 0.1667, 0.3659], ["Ga", 0.5, 0.5, 0.3659], ["Ga", 0.6667, 0.8333, 0.3659], ["Ga", 0.5, 0.0, 0.3659], ["Ga", 0.6667, 0.3333, 0.3659], ["Ga", 0.8333, 0.6667, 0.3659], ["Ga", 0.8333, 0.1667, 0.3659], ["N", 0.1667, 0.6667, 0.3526], ["N", 0.3333, 1.0, 0.3526], ["N", 0.1667, 0.1667, 0.3526], ["N", 0.3333, 0.5, 0.3526], ["N", 0.5, 0.8333, 0.3526], ["N", 0.5, 0.3333, 0.3526], ["N", 0.6667, 0.6667, 0.3526], ["N", 0.8333, 1.0, 0.3526], ["N", 0.6667, 0.1667, 0.3526], ["N", 0.8333, 0.5, 0.3526], ["N", 0.0, 0.8333, 0.3526], ["N", 1.0, 0.3333, 0.3526], ["H", 0.3333, 1.0, 0.3315], ["H", 0.1667, 0.1667, 0.3315], ["H", 0.3333, 0.5, 0.3315], ["H", 0.5, 0.8333, 0.3315], ["H", 0.6667, 0.6667, 0.3315], ["H", 0.6667, 0.1667, 0.3315], ["H", 0.8333, 0.5, 0.3315], ["H", 0.0, 0.8333, 0.3315], ["H", 1.0, 0.3333, 0.3315], ["Ga", 0.0032, 0.5009, 0.0001], ["Ga", 0.1656, 0.8379, 0.9998], ["Ga", 0.9981, 0.997, 0.0011], ["Ga", 0.1615, 0.3328, 0.9965], ["Ga", 0.3288, 0.6657, 0.0054], ["Ga", 0.3371, 0.1748, 0.0001], ["Ga", 0.4967, 0.5013, 0.9993], ["Ga", 0.6651, 0.833, 0.9976], ["Ga", 0.4999, 0.0034, 0.9982], ["Ga", 0.6699, 0.3339, 0.001], ["Ga", 0.8303, 0.6656, 0.0014], ["Ga", 0.8307, 0.1643, 0.0031], ["N", 0.1667, 0.6738, 0.0141], ["N", 0.3334, 0.0038, 0.0126], ["N", 0.1663, 0.1687, 0.0122], ["N", 0.3252, 0.497, 0.0131], ["N", 0.4979, 0.8346, 0.0125], ["N", 0.5043, 0.338, 0.0136], ["N", 0.6635, 0.6672, 0.0129], ["N", 0.831, 0.9959, 0.0139], ["N", 0.6637, 0.165, 0.0141], ["N", 0.8368, 0.5017, 0.0137], ["N", 0.9986, 0.8321, 0.0138], ["N", 0.9995, 0.3322, 0.0136], ["Ga", 0.1656, 0.6679, 0.0544], ["Ga", 0.3338, 0.0007, 0.0532], ["Ga", 0.1668, 0.1675, 0.053], ["Ga", 0.3317, 0.4977, 0.0539], ["Ga", 0.5015, 0.8352, 0.0536], ["Ga", 0.5008, 0.334, 0.0537], ["Ga", 0.666, 0.667, 0.0533], ["Ga", 0.8328, 0.9987, 0.0539], ["Ga", 0.6658, 0.1663, 0.0541], ["Ga", 0.834, 0.5001, 0.0539], ["Ga", 0.0, 0.8333, 0.054], ["Ga", 0.001, 0.3334, 0.0536], ["N", 0.0, 0.5, 0.067], ["N", 0.1667, 0.8333, 0.067], ["N", 0.0, 0.0, 0.067], ["N", 0.1667, 0.3333, 0.067], ["N", 0.3333, 0.6667, 0.067], ["N", 0.3333, 0.1667, 0.067], ["N", 0.5, 0.5, 0.067], ["N", 0.6667, 0.8333, 0.067], ["N", 0.5, 0.0, 0.067], ["N", 0.6667, 0.3333, 0.067], ["N", 0.8333, 0.6667, 0.067], ["N", 0.8333, 0.1667, 0.067], ["Ga", 0.0, 0.5, 0.1076], ["Ga", 0.1667, 0.8333, 0.1076], ["Ga", 0.0, 0.0, 0.1076], ["Ga", 0.1667, 0.3333, 0.1076], ["Ga", 0.3333, 0.6667, 0.1076], ["Ga", 0.3333, 0.1667, 0.1076], ["Ga", 0.5, 0.5, 0.1076], ["Ga", 0.6667, 0.8333, 0.1076], ["Ga", 0.5, 0.0, 0.1076], ["Ga", 0.6667, 0.3333, 0.1076], ["Ga", 0.8333, 0.6667, 0.1076], ["Ga", 0.8333, 0.1667, 0.1076], ["N", 0.1667, 0.6667, 0.1208], ["N", 0.3333, 1.0, 0.1208], ["N", 0.1667, 0.1667, 0.1208], ["N", 0.3333, 0.5, 0.1208], ["N", 0.5, 0.8333, 0.1208], ["N", 0.5, 0.3333, 0.1208], ["N", 0.6667, 0.6667, 0.1208], ["N", 0.8333, 1.0, 0.1208], ["N", 0.6667, 0.1667, 0.1208], ["N", 0.8333, 0.5, 0.1208], ["N", 0.0, 0.8333, 0.1208], ["N", 1.0, 0.3333, 0.1208], ["Ga", 0.1667, 0.6667, 0.1613], ["Ga", 0.3333, 1.0, 0.1613], ["Ga", 0.1667, 0.1667, 0.1613], ["Ga", 0.3333, 0.5, 0.1613], ["Ga", 0.5, 0.8333, 0.1613], ["Ga", 0.5, 0.3333, 0.1613], ["Ga", 0.6667, 0.6667, 0.1613], ["Ga", 0.8333, 1.0, 0.1613], ["Ga", 0.6667, 0.1667, 0.1613], ["Ga", 0.8333, 0.5, 0.1613], ["Ga", 0.0, 0.8333, 0.1613], ["Ga", 1.0, 0.3333, 0.1613], ["N", 0.0, 0.5, 0.1746], ["N", 0.1667, 0.8333, 0.1746], ["N", 0.0, 0.0, 0.1746], ["N", 0.1667, 0.3333, 0.1746], ["N", 0.3333, 0.6667, 0.1746], ["N", 0.3333, 0.1667, 0.1746], ["N", 0.5, 0.5, 0.1746], ["N", 0.6667, 0.8333, 0.1746], ["N", 0.5, 0.0, 0.1746], ["N", 0.6667, 0.3333, 0.1746], ["N", 0.8333, 0.6667, 0.1746], ["N", 0.8333, 0.1667, 0.1746], ["Ga", 0.0, 0.5, 0.2151], ["Ga", 0.1667, 0.8333, 0.2151], ["Ga", 0.0, 0.0, 0.2151], ["Ga", 0.1667, 0.3333, 0.2151], ["Ga", 0.3333, 0.6667, 0.2151], ["Ga", 0.3333, 0.1667, 0.2151], ["Ga", 0.5, 0.5, 0.2151], ["Ga", 0.6667, 0.8333, 0.2151], ["Ga", 0.5, 0.0, 0.2151], ["Ga", 0.6667, 0.3333, 0.2151], ["Ga", 0.8333, 0.6667, 0.2151], ["Ga", 0.8333, 0.1667, 0.2151], ["N", 0.1667, 0.6667, 0.2284], ["N", 0.3333, 1.0, 0.2284], ["N", 0.1667, 0.1667, 0.2284], ["N", 0.3333, 0.5, 0.2284], ["N", 0.5, 0.8333, 0.2284], ["N", 0.5, 0.3333, 0.2284], ["N", 0.6667, 0.6667, 0.2284], ["N", 0.8333, 1.0, 0.2284], ["N", 0.6667, 0.1667, 0.2284], ["N", 0.8333, 0.5, 0.2284], ["N", 0.0, 0.8333, 0.2284], ["N", 1.0, 0.3333, 0.2284], ["H", 0.3333, 1.0, 0.2495], ["H", 0.1667, 0.1667, 0.2495], ["H", 0.3333, 0.5, 0.2495], ["H", 0.5, 0.8333, 0.2495], ["H", 0.6667, 0.6667, 0.2495], ["H", 0.6667, 0.1667, 0.2495], ["H", 0.8333, 0.5, 0.2495], ["H", 0.0, 0.8333, 0.2495], ["H", 1.0, 0.3333, 0.2495], ["Ga", 0.0893, 0.1583, 0.839], ["O", 0.175, 0.8153, 0.6189], ["Ga", 0.2861, 0.6415, 0.8925], ["O", 0.6483, 0.8282, 0.9604], ["Ga", 0.9966, 0.6499, 0.8042], ["O", 0.1635, 0.8689, 0.961], ["O", 0.9423, 0.595, 0.9222], ["N", 0.0015, 0.4993, 0.6219], ["O", 0.1043, 0.0616, 0.869], ["O", 0.4348, 0.0066, 0.6996], ["O", 0.4737, 0.8609, 0.7395], ["Ga", 0.2029, 0.2866, 0.7808], ["O", 0.9578, 0.6805, 0.6846], ["Ga", 0.9681, 0.3115, 0.693], ["O", 0.8131, 0.5706, 0.8151], ["O", 0.132, 0.3205, 0.6123], ["O", 0.2012, 0.1054, 0.6806], ["La", 0.8428, 0.2666, 0.8728], ["Ga", 0.0103, 0.478, 0.9321], ["O", 0.079, 0.5233, 0.9662], ["O", 0.1989, 0.7437, 0.8858], ["Ga", 0.0132, 0.7177, 0.7507], ["N", 0.8524, 0.3018, 0.818], ["O", 0.6102, 0.433, 0.922], ["Ga", 0.2692, 0.1535, 0.889], ["O", 0.023, 0.5766, 0.7709], ["Ga", 0.8473, 0.8546, 0.6325], ["O", 0.4144, 0.2111, 0.8634], ["O", 0.3594, 0.0399, 0.7676], ["O", 0.1462, 0.4758, 0.9087], ["O", 0.0749, 0.3224, 0.6639], ["O", 0.8372, 0.6541, 0.7367], ["O", 0.4971, 0.4494, 0.8258], ["N", 0.2217, 0.1716, 0.8099], ["O", 0.8465, 0.3197, 0.9212], ["O", 0.6664, 0.3349, 0.6163], ["O", 0.5302, 0.0267, 0.6213], ["O", 0.8363, 0.6864, 0.6208], ["O", 0.6714, 0.568, 0.6806], ["Ga", 0.9949, 0.3308, 0.6311], ["O", 0.3604, 0.916, 0.8355], ["N", 0.6791, 0.8476, 0.6227], ["O", 0.3486, 0.1409, 0.6186], ["La", 0.9783, 0.6781, 0.8745], ["Ga", 0.3368, 0.0192, 0.9472], ["O", 0.1456, 0.1262, 0.7571], ["O", 0.8408, 0.6646, 0.9631], ["O", 0.9882, 0.1599, 0.9116], ["O", 0.6349, 0.0882, 0.8569], ["Ga", 0.5534, 0.8874, 0.9398], ["O", 0.9421, 0.1514, 0.7105], ["O", 0.0588, 0.4676, 0.7163], ["Ga", 0.5341, 0.0499, 0.8232], ["O", 0.4848, 0.3308, 0.7238], ["O", 0.8909, 0.0472, 0.8371], ["O", 0.6234, 0.7005, 0.7785], ["O", 0.8713, 0.1213, 0.7749], ["Ga", 0.1967, 0.0244, 0.7806], ["O", 0.4272, 0.7698, 0.9146], ["La", 0.2791, 0.6185, 0.7582], ["La", 0.8062, 0.494, 0.6501], ["O", 0.7156, 0.3775, 0.7721], ["La", 0.559, 0.6867, 0.8238], ["Ga", 0.5274, 0.3869, 0.6886], ["Ga", 0.2851, 0.7231, 0.8316], ["Ga", 0.0944, 0.6371, 0.6995], ["O", 0.8839, 0.8776, 0.6708], ["O", 0.4517, 0.4845, 0.9637], ["O", 0.5488, 0.2228, 0.8154], ["Ga", 0.4342, 0.3546, 0.9395], ["La", 0.4348, 0.9571, 0.8839], ["O", 0.3353, 0.6605, 0.6197], ["Ga", 0.7357, 0.3772, 0.8105], ["La", 0.876, 0.3218, 0.757], ["O", 0.3796, 0.6752, 0.8588], ["N", 0.324, 0.3238, 0.9076], ["O", 0.6282, 0.9763, 0.8045], ["La", 0.1384, 0.9008, 0.6613], ["O", 0.9762, 0.9737, 0.9625], ["O", 0.3126, 0.0387, 0.9105], ["O", 0.2009, 0.7125, 0.6687], ["Ga", 0.4037, 0.2548, 0.8265], ["Ga", 0.1651, 0.3221, 0.9189], ["O", 0.3622, 0.1865, 0.9618], ["O", 0.7921, 0.4462, 0.8709], ["Ga", 0.7717, 0.4997, 0.941], ["Ga", 0.6382, 0.1569, 0.6927], ["Ga", 0.5193, 0.1839, 0.6324], ["O", 0.8303, 0.1681, 0.62], ["O", 0.0907, 0.3235, 0.8477], ["Ga", 0.821, 0.9851, 0.6919], ["O", 0.0606, 0.83, 0.7837], ["N", 0.5027, 0.0155, 0.9583], ["Ga", 0.4798, 0.8629, 0.6987], ["O", 0.6644, 0.0374, 0.9143], ["N", 0.0904, 0.6066, 0.8317], ["La", 0.2322, 0.2514, 0.7166], ["O", 0.1632, 0.7609, 0.7283], ["O", 0.3629, 0.6893, 0.8005], ["N", 0.6637, 0.0007, 0.6772], ["O", 0.8189, 0.1399, 0.9652], ["Ga", 0.0521, 0.4213, 0.8208], ["O", 0.4195, 0.6838, 0.693], ["O", 0.9506, 0.8375, 0.9087], ["O", 0.3349, 0.4253, 0.7573], ["Ga", 0.9559, 0.1184, 0.9485], ["Ga", 0.9867, 0.8199, 0.9443], ["La", 0.6973, 0.9114, 0.7578], ["Ga", 0.7024, 0.1785, 0.9427], ["Ga", 0.1764, 0.6566, 0.6323], ["O", 0.8123, 0.3181, 0.6826], ["Ga", 0.6769, 0.0063, 0.6372], ["O", 0.56, 0.2557, 0.6687], ["O", 0.1152, 0.3912, 0.7863], ["La", 0.2465, 0.2569, 0.6417], ["La", 0.5921, 0.4619, 0.8742], ["La", 0.8472, 0.9326, 0.8837], ["La", 0.4906, 0.6337, 0.6529], ["Ga", 0.8151, 0.116, 0.8111], ["O", 0.1227, 0.2839, 0.9587], ["O", 0.7602, 0.8382, 0.7168], ["O", 0.3784, 0.4046, 0.6773], ["O", 0.4596, 0.4635, 0.62], ["Ga", 0.8179, 0.7162, 0.7013], ["O", 0.7135, 0.7118, 0.8647], ["O", 0.0216, 0.9952, 0.6203], ["O", 0.71, 0.3387, 0.9636], ["Ga", 0.4591, 0.0286, 0.7395], ["O", 0.6543, 0.1503, 0.732], ["La", 0.6015, 0.4925, 0.7601]]}, "definitions": "The barrier for holes is the channel's valence edge less the insulator's, and that for electrons is the insulator's conduction edge less the channel's. By our own rule, the glass's valence edge passes over one filled level for every 20 anions, which in oxides usually puts it 0.2 to 0.7 eV under the highest, and with nitrogen can put it further. Its conduction edge passes over up to as many empty levels that are spread over fewer than ten atoms.", "run_times": ["r²SCAN and HSE06 on the channel's crystal (4 atoms): 11 s on 16 vCPUs (Intel Xeon).", "melt, quench and vibrations of the glass with PET-MAD, 6 runs (114 atoms): 2,826 to 3,160 s each on 4 vCPUs (AMD EPYC).", "r²SCAN relaxation of the glass in the DFT code, 6 runs (114 atoms): 248 to 647 s each on 16 vCPUs (AMD EPYC, Intel Xeon).", "levels of the glass in the DFT code, once with HSE06 and twice with dielectric-dependent PBE0, 6 runs (114 atoms): 462 to 918 s each on 16 vCPUs (AMD EPYC, Intel Xeon).", "melt and quench of the insulator on the channel with PET-MAD, 10 runs (298 atoms): 1,394 to 3,611 s each on 16 vCPUs (AMD EPYC).", "r²SCAN relaxation of the stack in the DFT code, 10 runs (388 atoms): 368 to 933 s each on 16 vCPUs (AMD EPYC, Intel Xeon)."]}